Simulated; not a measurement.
{"formula": "InGaP2", "space_group": "P-4m2", "property": "point defect", "of": {"defect": "interstitial P"}, "method": {"name": "r²SCAN supercell at one k-point, searched from several starting structures in PBEsol, corrected for its size, and set against HSE06's band edges, with the energies of the states that are stable or nearly so from a larger supercell of 96 atoms", "program": "VASP 6.6.1, with our DFT code for the band edges and the permittivity, and pydefect 0.10.1 for the correction", "known_error": "This sort of defect wasn't checked systematically, but donors' levels deeper than 0.1 eV were 0.4 eV from measured ones on average, and anion vacancies' 0.6 eV; formation energies were 0.5 eV off for Schottky and Frenkel pairs, nearly all in halides, and a like calculation of neutral oxygen vacancies was 0.8 eV off; those tests had no larger supercell."}, "notes": ["Charges from +3 to −3 were calculated, in a supercell of 48 atoms whose images lie 10.6 Å apart. There, at one mean-value k-point, away from Γ, VASP relaxed 36 defect structures with PBEsol, and then, with r²SCAN, the best at each charge that the defect held. A relaxation stops, often at its first step in the second functional, once it is predicted to gain under 4 meV more in the first or 8 meV in the second, and that gain is counted. One that runs out of steps may have up to 50 meV left. The size correction (after Kumagai and Oba) uses a static permittivity of 12.2 to 12.3 by axis.", "The remaining notes are on the crystal's structure and ground state.", "The gap in r²SCAN is typically 20 to 30% too narrow, by our tests."], "caution": "Some of these results are doubtful; see the notes after them.", "structure": {"cell": {"a": 4.002, "c": 5.718}, "sites": [["In", "1a", 0, 0, 0], ["Ga", "1c", 0.5, 0.5, 0.5], ["P", "2g", 0, 0.5, 0.2714]], "relaxed_in": "r²SCAN", "starting_structure": "an ordered model of a disordered alloy, made by putting other elements into a structure from the Materials Project or the Crystallography Open Database and relaxing it with the learned potential PET-OMat"}, "values": {"host_band_gap_eV": 1.75, "stable_charges": [1, 0, -1], "transition_levels": [{"charges": "+1/0", "above_valence_band_eV": 0.87, "below_conduction_band_eV": 0.88}, {"charges": "0/-1", "above_valence_band_eV": 1.16, "below_conduction_band_eV": 0.59}], "formation_energy_with_fermi_level_at_valence_band_top_eV": {"+3": 2.15, "+2": 2.45, "+1": 1.82, "0": 2.69, "-1": 3.86}, "formation_energy_with_fermi_level_in_mid_gap_eV": 2.69, "growth_for_these_energies": {"favours_the_defect": "most", "chemical_potentials_from_elements_at_0_K_eV": {"P": 0.0}, "in_equilibrium_with": ["the phases into which the crystal would decompose, in its place", "elemental P"]}, "opposite_growth": {"chemical_potentials_from_elements_at_0_K_eV": {"P": -0.76}, "in_equilibrium_with": ["the phases into which the crystal would decompose, in its place", "elemental In", "solid GaP from the Materials Project"], "adds_to_formation_energy_eV": 0.75}, "unpaired_electrons": {"+1": 0, "0": 1, "-1": 0}, "capture_of_a_carrier": {"charge_before": 1, "captures": "electron", "zero_phonon_line_eV": 0.88, "relaxation_energy_eV": 0.95, "mean_phonon_energy_meV": null, "huang_rhys_factor": null, "classical_barrier_to_nonradiative_capture_eV": null, "emission_peak_if_radiative_eV": null, "emission_width_at_300_K_eV": null}}, "ground_state": {"method": "r²SCAN", "program": "our DFT code", "energy_above_hull_meV_per_atom": 29, "magnetic_order": "none"}, "notes_on_the_results": {"notes": ["Aligned by the mean electrostatic potential, HSE06's valence-band top lies 0.25 eV below r²SCAN's, and its conduction-band bottom 0.15 eV above r²SCAN's, whose gap is 1.35 eV with the supercell's settings. Unless it is said below, a deep level stays put while those edges move, so its depth changes by that edge's shift.", "With r²SCAN, VASP also relaxed the states that are stable or nearly so in a larger supercell, of 96 atoms whose images lie 14.0 Å apart, and corrected them likewise. That changed their energies by −0.02 eV at +1, 0.00 eV at 0, +0.04 eV at 0 with the hole trapped and −0.11 eV at −1. The results include those changes, while the structures, the relaxation that follows a capture and any other state's energy are the first cell's. Counting from the valence-band top, the first cell alone gave (+1/0) at 0.85 eV; (0/−1) at 1.27 eV. A still larger cell might move (0/−1) by up to as much again, either way.", "At a charge of −1, it has 1 Ga at 2.24 Å, 1 P at 2.27 Å and 2 In at 2.62 Å, and one P atom has moved 1.2 Å away from it. At a charge of 0, with one unpaired electron and 71% of the atoms' spin on two P, it has 1 P at 2.15 Å and 1 Ga at 2.27 Å, and one P atom has moved 1.1 Å away from it. At a charge of +1, it has 2 P at 2.19 to 2.22 Å and 1 Ga at 2.24 Å, and one Ga atom has moved 1.0 Å away from it.", "At a charge of +3 it or the atoms near it can rearrange, but the best such structure that was found misses being stable by 0.33 eV where it comes nearest: it has 4 P at 2.29 Å.", "These energies put the crystal 29 meV per atom above its competing phases of other formulas, which is within the functional's error, so it is taken as level with them, which narrows the chemical potentials' range or fixes them.", "At a charge of +1 the defect can capture an electron from the conduction-band bottom, which frees 0.88 eV. The atoms then rearrange, by 29.9 amu^½ Å in mass-weighted distance, and give 0.95 eV to phonons, which is more than that, so it gives off no light. Of that relaxation, 0.04 eV is the correction for the cell's size, mostly for the ions' polarisation beyond it. The motion and its forces are only those within the cell. An atom moves by 1.5 Å or more, so that distance is too long if a like site lies nearer. By the forces that set off that motion, the phonons' mean energy is 12 meV, and so the Huang–Rhys factor is 82. The two states' parabolas cross 0.00 eV up, which is the classical barrier to capture without light. Any error in HSE06's gap passes into these energies. One pair of parabolas doesn't describe so long a move, so the phonons' energy, the Huang–Rhys factor and the barrier can't be trusted. In our tests in GaN, this method's emission peaks were 0.15 to 0.9 eV too low.", "With the Fermi level at the valence-band top, the formation energy is 7.50 eV at a charge of −2 and 9.72 eV at −3. By these runs those charges are never stable, and in a larger cell the defect may not keep them.", "The size correction reaches 1.7 eV in the first supercell, so the energy at a charge of +3 is less sure. Each charge's spin was chosen in PBEsol, at a k-point that splits degenerate levels, so a higher one may be the true one. Only its likeliest places were calculated, so a lower one may have been missed. Only the nearest neighbours are listed, so longer bonds may be left out.", "The remaining notes are on the crystal's structure and ground state.", "Another structure of this formula, one from Alexandria in space group I-42d, lies 17 meV per atom below the crystal."]}, "run_times": {"this_property": ["Our DFT code, r²SCAN single point (4 atoms, 96 k-points): 8 s on 4 vCPUs (Intel Xeon Platinum 8488C).", "Our DFT code, HSE06 single point with band energies (4 atoms, 245 k-points, bands at 1 k-point): 27 s on 16 vCPUs (AMD EPYC).", "Our DFT code, r²SCAN single point with band energies (4 atoms, 245 k-points, bands at 4 k-points): 6 s on 4 vCPUs (AMD EPYC).", "Our DFT code, r²SCAN DFPT Γ-point phonons, permittivity and Born charges with their ground state (4 atoms, 256 k-points, 864-point k-mesh for the density and further k-points of its own for the field's response): 58 s on 4 vCPUs (Intel Xeon 6975P-C).", "pydefect, finite-size charge corrections, 50 runs: 2 to 3 s each on 4 vCPUs (AMD EPYC), summing to 1.7 min.", "Its runs, timed or not, include those on the perfect crystal, and any on an element, but not those behind its hull of competing phases."]}}